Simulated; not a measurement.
{"formula": "MnVS3", "space_group": "P2_1/m", "property": "Bader charges", "method": {"name": "r²SCAN, with Bader's analysis of the density", "program": "our DFT code", "known_error": "In our tests on over 100 crystals, our DFT code's and VASP's mean charges of an element differed by 0.01 e in the median, and by about 0.3 e at most, in perchlorates, where our DFT code's match a calculation with all the electrons."}, "notes": ["Sites are numbered by element in the order of the structure's list, and are given only where an element's atoms differ by 0.05 e or more.", "A Bader charge is not an oxidation state: in a salt it's usually smaller, and in an alloy it also counts how the atoms share the space.", "Our own script averages the atoms' charges, and gives any maximum of the density on a bond between two like atoms of a non-metal or metalloid to those atoms.", "Electrons between the atoms, as in an electride, count as an atom's unless the density has a maximum there.", "The remaining notes are on the crystal's structure and ground state.", "Without a U, r²SCAN can turn an insulating sulfide or selenide with moments into a metal, as r²SCAN did GaV₄S₈ in our tests, though most such metals had no gap in HSE06 either.", "r²SCAN can give a metal moments that are too large, or that the real one lacks, and can choose the wrong order."], "values": {"mean_charges_e": {"Mn": 1.3, "V": 1.51, "S": -0.94}, "charges_of_unlike_sites_e": {"S1": -1.04, "S2": -0.86, "S3": -0.9}, "mean_basin_volumes_Å3": {"Mn": 10.0, "V": 9.4, "S": 22.8}}, "structure": {"cell": {"a": 6.057, "b": 3.519, "c": 8.457, "beta": 102.9}, "sites": [["Mn", "2e", 0.2234, 0.25, 0.4828], ["V", "2e", 0.3869, 0.25, 0.8535], ["S", "2e", 0.5291, 0.25, 0.3377], ["S", "2e", 0.7487, 0.25, 1.0046], ["S", "2e", 0.996, 0.25, 0.6733]], "relaxed_in": "r²SCAN", "starting_structure": "a calculated one from the Alexandria database"}, "ground_state": {"method": "r²SCAN", "program": "our DFT code", "energy_above_hull_meV_per_atom": 39, "magnetic_order": "antiferromagnetic"}, "run_times": {"this_property": ["Our DFT code, r²SCAN single point with Bader charges (20 atoms, 280 k-points, spin-polarised): 83 s on 16 vCPUs (AMD EPYC)."]}}